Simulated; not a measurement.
{"formula": "Ag2MgInSe4", "space_group": "I-4", "property": "plasma frequency and Fermi velocity", "method": {"name": "r²SCAN+rVV10", "program": "The DFT code and BoltzTraP2 26.3.1", "known_error": "In our tests on 28 metals, its plasma frequencies missed the measured ones by 13% in the median and were mostly too high, most of all in the magnets Fe and FeSn, at 1.7 and 2.6 times the measured."}, "notes": ["BoltzTraP2 interpolated the bands from 146 irreducible k-points. The sums over the Fermi surface are at 300 K, without spin–orbit coupling. The plasma frequency is Drude's, unscreened. All electrons are taken to have one mean free path λ, which isn't calculated. Correlations that make electrons heavier are left out."], "values": {"plasma_frequency_eV": 2.04, "rms_fermi_velocity_1e5_m_per_s": 2.27, "resistivity_times_mean_free_path_1e-16_ohm_m2": 29.9, "lowest_plasma_frequency_eV": 2.01, "highest_plasma_frequency_eV": 2.1, "resistivity_times_mean_free_path_along_best_axis_1e-16_ohm_m2": 28.7, "resistivity_times_mean_free_path_along_worst_axis_1e-16_ohm_m2": 32.4}, "structure": {"cell": {"a": 6.064, "c": 11.62}, "sites": [["Ag", "2a", 0, 0, 0], ["Ag", "2c", 0, 0.5, 0.25], ["Mg", "2b", 0, 0, 0.5], ["In", "2d", 0, 0.5, 0.75], ["Se", "8g", 0.2462, 0.2485, 0.6235]], "relaxed_in": "r²SCAN+rVV10", "starting_structure": "a calculated one from the Alexandria database"}, "ground_state": {"method": "r²SCAN+rVV10", "program": "dft", "energy_above_hull_meV_per_atom": 92, "magnetic_order": "none"}, "notes_on_the_results": {"notes": ["The plasma frequency is 2.01 eV in the ab plane and 2.10 along c, with a root mean square of 2.04. On their own k-mesh, these sums have 0.82 states per eV and atom at the Fermi level.", "The resistivity times λ is 28.7 × 10⁻¹⁶ Ω m² in the ab plane and 32.4 along c, with a harmonic mean of 29.9."]}, "run_times": {"this_property": ["r²SCAN+rVV10 single point with band energies, 3 runs (8 atoms, 200 k-points): from 12 s (bands at 67 k-points) to 30 s (bands at 320 k-points) on 16 vCPUs (AMD EPYC), summing to 61 s.", "BoltzTraP2, band interpolation and Boltzmann transport, 2 runs (8 atoms, 4 bands): 2 s (67 irreducible k-points) and 3 s (146 irreducible k-points) on 4 vCPUs (AMD EPYC).", "Together these used 17 vCPU-minutes."]}}